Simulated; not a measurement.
{"formula": "C6H5O3N", "space_group": "P2_1/m", "property": "refractive index and optical absorption", "method": {"name": "r²SCAN+rVV10 by independent particles, moved to HSE06's gap, without excitons, local fields, phonons or spin–orbit coupling", "program": "dft", "known_error": "In our tests on three crystals of molecules or rare-gas atoms the refractive index was 6 to 9% too high, partly because their relaxed cells are denser than the measured ones."}, "notes": ["Local fields, which are strong in a molecule or a molecular ion, would lower the index most along its bonds, and can halve the birefringence, though they hardly changed a carbonate's.", "The onsets rest on HSE06's gap, which is too narrow in such crystals, and leave out excitons, which lower a real edge and so take back much of that error, or reverse it. In our two tests, that gap lay 0.3 and 0.4 eV above the measured edge of absorption.", "Coordinates of k are in the reciprocal axes of the conventional cell.", "The remaining notes are on the crystal's structure and ground state.", "In a crystal of molecules, the gap in r²SCAN+rVV10 was typically 35 to 45% narrower than by G₀W₀ in our tests."], "caution": "The crystal's structure or ground state is in some doubt; see the notes after the results.", "values": {"refractive_index_at_long_wavelengths": 1.81, "electronic_permittivity": 3.26, "refractive_index_at_589_nm": 1.87, "refractive_index_at_589_nm_by_polarisation": {"along b": 1.49, "along c": 1.97, "perpendicular to the bc plane": 2.09}, "birefringence_at_long_wavelengths": 0.521, "birefringence_at_589_nm": 0.603, "abbe_number": 16, "onset_of_direct_absorption_at_1_per_μm_eV": 3.87, "onset_above_band_gap_eV": 0.21, "onset_of_direct_absorption_at_10_per_μm_eV": 4.16, "direct_absorption_at_589_nm_per_μm": 0, "efficiency_of_an_ideal_solar_cell_0.5_μm_thick_by_direct_absorption_percent": 0.1}, "structure": {"cell": {"a": 6.756, "b": 5.844, "c": 7.761, "beta": 112.5}, "sites": [["C", "2e", 0.0231, 0.25, 0.3868], ["C", "2e", 0.0433, 0.25, 0.0873], ["C", "2e", 0.2445, 0.25, 0.47], ["C", "2e", 0.2636, 0.25, 0.1722], ["C", "2e", 0.355, 0.25, 0.6779], ["C", "2e", 0.9195, 0.25, 0.1945], ["H", "2e", 0.3682, 0.25, 0.0963], ["H", "2e", 0.606, 0.25, 0.6276], ["H", "2e", 0.7465, 0.25, 0.1293], ["H", "2e", 0.9355, 0.25, 0.4776], ["H", "2e", 0.9728, 0.25, 0.9367], ["O", "2e", 0.2519, 0.25, 0.7763], ["O", "2e", 0.5662, 0.25, 0.7449], ["O", "2e", 0.5727, 0.25, 0.433], ["N", "2e", 0.3613, 0.25, 0.3596]], "relaxed_in": "r²SCAN+rVV10", "starting_structure": "a measured one from the Crystallography Open Database"}, "ground_state": {"method": "r²SCAN+rVV10", "program": "dft", "energy_above_hull_meV_per_atom": 335, "magnetic_order": "none"}, "notes_on_the_results": {"notes": ["Every transition is moved up by 0.87 eV, which makes the least direct gap 3.87 eV, as in HSE06. The band gap in HSE06 is 3.66 eV, and without phonons nothing is absorbed between the two.", "The transition across r²SCAN+rVV10's least direct gap, at a point near k = (0.24, 0, −0.29), is weak: its Kane energy 2|p|²/m is 0.33 eV, as a mean over polarisations. The first transition at that point whose mean Kane energy is 1 eV or more lies 0.45 eV higher.", "The polarisations' onsets lie close together: their spread, from where one reaches 1 per μm to where all do, is 0.05 eV.", "Up to 11 eV, the mean ε₂, smoothed by 0.1 eV, has 5 peaks, of which the lowest in energy and the most prominent are 4.6 at 4.4 eV, 5.1 at 5.3 eV, 1.4 at 6.9 eV and 1.5 at 9.2 eV.", "The remaining notes are on the crystal's structure and ground state.", "Another structure of this formula, in space group P-1, made of separate C₆H₅O₃N molecules whose atoms are bonded differently, lies 160 meV per atom below the crystal."]}, "run_times": {"this_property": ["HSE06 single point with band energies (30 atoms, 36 k-points, bands at 7 k-points): 36 s on 16 vCPUs (Intel Xeon).", "r²SCAN+rVV10 single point with independent-particle optics (30 atoms, 64 k-points, 123 bands, k·p interpolation between the k-points): 34 s on 16 vCPUs (Intel Xeon).", "r²SCAN+rVV10 single point with independent-particle optics (30 atoms, 64 k-points, 1 k-point for the optics, 42 empty bands): 7 s on 16 vCPUs (AMD EPYC).", "Together these used 21 vCPU-minutes."]}}